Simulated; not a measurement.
{"formula": "Ti4InC2", "space_group": "R-3m", "property": "optical response and colour of a metal", "method": {"name": "r²SCAN", "program": "dft", "known_error": "In our tests on 21 metals, its reflectance near 633 nm missed the measured one by 4 percentage points in the median, but by 19 to 28 in copper, TiN and AuAl₂, and in an earlier test by 38 in VN."}, "notes": ["The spectrum is that of independent particles, without local fields or spin–orbit coupling. The free electrons' damping isn't calculated, but taken as 0.1 eV. The transitions between bands are smeared by 0.1 eV, and their lifetimes, which would smooth peaks and dips, are left out.", "A reflectance is a flat surface's at normal incidence, and the colour is that of its mirror reflection in daylight. They and ε are means over polarisations. The film is free-standing and has that mean ε, and the sunlight is AM1.5G. The sphere is far smaller than the wavelength, and a value for a range is a mean over photon energy.", "The lowest plasmon is taken as the first energy at which ε₁ rises through zero with an ε₂ under 2, or under 5 if that zero is sharp. The strongest peak of energy loss can lie far higher. Over 8 eV ε₁ often grazes zero, so the plasmon can be many eV wide, and another zero could have counted. Its energy hasn't been tested against measurement."], "structure": {"cell": {"a": 3.099, "c": 35.941}, "sites": [["Ti", "6c", 0, 0, 0.1313], ["Ti", "6c", 0, 0, 0.2653], ["In", "3a", 0, 0, 0], ["C", "6c", 0, 0, 0.4319]], "relaxed_in": "r²SCAN", "starting_structure": "a calculated one from the Alexandria database"}, "values": {"unscreened_plasma_energy_of_free_electrons_eV": 3.48, "least_unscreened_plasma_energy_over_polarisations_eV": 2.25, "polarisation_of_plasmon_and_onset": "across c", "lowest_plasmon_eV": 15.77, "interband_onset_eV": null, "reflectance_percent": {"450 nm": 45, "550 nm": 46, "633 nm": 49, "650 nm": 51}, "permittivity_at_633_nm": {"ε1": 2.4, "ε2": 17}, "interband_ε2": {"0.5 eV": 39, "0.75 eV": 37, "1 eV": 27, "1.25 eV": 18, "1.5 eV": 20, "2 eV": 17, "3 eV": 16, "5 eV": 8.3}, "colour_CIELAB": {"L*": 74, "a*": 2, "b*": 1, "C*": 3}, "sunlight_absorbed_by_an_opaque_piece_percent": 48, "daylight_through_a_10_nm_film_percent": 28, "width_of_hyperbolic_range_eV": 0.0, "absorption_of_a_small_sphere_in_water_um2_per_um3": {"400 to 700 nm": 13, "700 to 1350 nm": 5.5}, "mean_interband_ε2_from_800_to_2500_nm": 28}, "ground_state": {"method": "r²SCAN", "program": "dft", "energy_above_hull_meV_per_atom": 43, "magnetic_order": "none"}, "notes_on_the_results": {"notes": ["The free electrons' plasma energy is 3.48 eV (4.0 across c and 2.3 along c). The plasmon is given for light polarised across c, where the crystal conducts best. That polarisation's ε₁ first rises through zero at 1.21 eV, but with an ε₂ of 22 that is too damped to count as a plasmon. The lowest zero that is sharp, or has little loss, is the plasmon at 15.77 eV.", "For light polarised across c, the ε₂ of the transitions between bands is already over 1 at 0.3 eV, the lowest energy that is looked at, so no onset is given. A clear window, in which it stays under 1 just above the plasmon, is looked for only where the plasmon lies under 5 eV.", "At 633 nm, depending on the polarisation, it reflects 48% across c and 51% along c, a contrast of 3 points.", "The absorption of a small sphere of it in water has no strong, clear peak between 0.5 and 5 eV, but rises to 61 μm² per μm³ by 5 eV. The sphere's plasmon needs ε₁ near −3.5 and a small ε₂.", "From 0.32 eV to 0.94 eV, ε₁ is negative for one polarisation and positive for another, and that is the widest of several such stretches. But to count as hyperbolic it has to be larger in size than ε₂ in both, and no such range is 0.05 eV wide. Within that stretch it comes nearest at 0.45 eV, where ε is −36 + 62i across c and 19 + 32i along c."]}, "run_times": {"this_property": ["r²SCAN single point with independent-particle optics (7 atoms, 675 k-points, 88 bands, k·p interpolation between the k-points): 53 s on 4 vCPUs (AMD EPYC)."]}}